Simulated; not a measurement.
{"formula": "CaMg3GeN4", "space_group": "Cm", "property": "doping limits", "method": {"name": "r²SCAN supercells of the charged native defects, at one k-point, corrected for their size, and set against HSE06's band edges", "program": "VASP 6.6.1, with our DFT code for the band edges and the permittivity, and pydefect 0.10.1 for the correction", "known_error": "Where two crystals' limits differed by 0.75 eV or more, the one with the lower value had reached the higher measured carrier density in 26 of 26 p-type pairs, mostly against three oxides, and 36 of 47 n-type ones, and in wide gaps the limits can be too hopeful by 0.7 eV or more."}, "notes": ["A limit is the Fermi level at which the first of these native defects costs nothing, and says nothing of whether a dopant dissolves or is shallow.", "The remaining notes are on the crystal's structure and ground state.", "The gap in r²SCAN is typically 20 to 30% too narrow, by our tests."], "caution": "Some of these results are doubtful; see the notes after them.", "values": {"host_band_gap_eV": 2.32, "p_type_limit_above_valence_band_eV": 0.82, "n_type_limit_below_conduction_band_eV": 0.57, "growth_for_these_limits": "the one that needs the least gas"}, "structure": {"cell": {"a": 11.378, "b": 3.296, "c": 8.249, "beta": 131.99}, "sites": [["Ca", "2a", 0, 0, 0], ["Mg", "2a", 0.1413, 0, 0.7886], ["Mg", "2a", 0.3381, 0, 0.5367], ["Mg", "2a", 0.7895, 0, 0.152], ["Ge", "2a", 0.5856, 0, 0.3785], ["N", "2a", 0.1395, 0, 0.5378], ["N", "2a", 0.3815, 0, 0.1127], ["N", "2a", 0.5566, 0, 0.8377], ["N", "2a", 0.7257, 0, 0.333]], "relaxed_in": "r²SCAN", "starting_structure": "a calculated one, made by putting other elements into a structure from the Materials Project or the Crystallography Open Database and relaxing it with the learned potential PET-OMat"}, "ground_state": {"method": "r²SCAN", "program": "our DFT code", "energy_above_hull_meV_per_atom": 47, "magnetic_order": "none"}, "notes_on_the_results": {"notes": ["The limits are from vacancies of Ca, Mg, Ge and N; interstitial Ca, Mg, Ge and N; the antisites N on Ca, N on Mg, N on Ge, Ca on N, Mg on N, Ge on N, Ge on Ca, Ge on Mg, Ca on Ge and Mg on Ge. Of the sites of N, only three were calculated. Net charges are in brackets, with any spin. With its electrons paired, each is taken at its usual charges, or, if it has none, at growing charges of both signs, up to one that is too great for it, and beyond 4 only as far as its ions' full charges lead. Unpaired electrons are tried where one of those states has a level for them. A listed state needn't be the defect's stable one anywhere in the gap, and at a high charge may include carriers that the host traps beside it. The supercell has 72 atoms, and its images lie 10.6 Å apart. There, at one mean-value k-point, away from Γ, VASP relaxed 238 defect structures with PBEsol, and then, with r²SCAN, each defect's best at each charge that it held. A relaxation stops, often at its first step in the second functional, once it is predicted to gain under 4 meV more in the first or 8 meV in the second, and that gain is counted. One that runs out of steps may have up to 50 meV left. The size correction (after Kumagai and Oba) uses a static permittivity of 10.5 to 15.8 by axis.", "Aligned by the mean electrostatic potential, HSE06's valence-band top lies 0.59 eV below r²SCAN's, and its conduction-band bottom 0.12 eV above r²SCAN's, whose gap is 1.62 eV with the supercell's settings. The chemical potentials are bounded by the crystal's competing phases, calculated in our DFT code with r²SCAN at 0 K, and by N₂ at 1000 K and 1 bar, with free energies from CODATA and the NIST-JANAF tables. Any lower form of its own formula is ignored. These energies put the crystal 23 meV per atom above its competing phases of other formulas, which is within the functional's error, so it is taken as level with them, which narrows the chemical potentials' range or fixes them.", "p-type limit: 0.82 eV, counted from the valence-band top into the gap. With the Fermi level there, Ge on Mg (2+) costs nothing. This is with chemical potentials, counted from the elements at 0 K, of −1.60 eV for Ca, −1.26 eV for Mg, −0.84 eV for Ge and −0.42 eV for N, in equilibrium with solid Mg₃N₂ from the Materials Project, solid Ca₄GeN₄ from the Materials Project, solid MgGeN₂ from the Materials Project and solid Ca₃GeN₃ from OQMD. By these energies the crystal can't form from N₂ at 1000 K and 1 bar (−1.03 eV for N), so the growth that needs the least of that gas is taken, whether or not it is the best. For p-type doping it is usually the worst. The limit depends on how stable solid Ca₃GeN₃ really is, for which only a predicted structure was used.", "In that growth, with the Fermi level at the valence-band top, the formation energies, in the order in which the donors would pin it, are −1.65 eV for Ge on Mg (2+), 0.01 eV for the N vacancy (3+), 0.06 eV for the N vacancy (2+, spin 1/2), 0.10 eV for the N vacancy (+), 1.29 eV for Ge on N (5+), 0.94 eV for Mg on N (3+), 1.53 eV for Ge on N (4+, spin 1/2), 0.83 eV for interstitial Mg (2+), 1.29 eV for Ca on N (3+), 1.42 eV for interstitial Ge (3+, spin 1/2), 1.43 eV for N on Mg (3+), 0.96 eV for interstitial Ca (2+), 2.43 eV for Ca on N (5+), 2.05 eV for Ca on N (4+, spin 1/2), 2.87 eV for Mg on N (5+), 2.34 eV for Mg on N (4+, spin 1/2), 2.38 eV for interstitial Ge (4+), 1.97 eV for Ge on N (3+), 1.70 eV for interstitial Ge (2+), 1.74 eV for Mg on N (2+, spin 1/2), 1.87 eV for Ge on Ca (2+), 3.14 eV for interstitial N (3+), 2.23 eV for N on Mg (2+, spin 1/2), 2.44 eV for Ge on N (2+, spin 1/2), 2.64 eV for Ca on N (2+, spin 1/2), 1.56 eV for interstitial N (+), 3.65 eV for interstitial N (2+, spin 1/2), 2.36 eV for Ge on Ca (+, spin 1/2), 3.00 eV for Mg on N (+), 3.08 eV for N on Ge (+), 3.13 eV for Ge on N (+), 3.24 eV for N on Mg (+), 3.77 eV for N on Ca (+) and 3.84 eV for Ca on N (+). Where a defect costs more at a greater charge, by these energies it never takes that charge with the Fermi level in the gap. Ge on Mg (2+) has 4 N at 1.84 to 2.01 Å, where Mg had 4 N at 2.02 to 2.27 Å.", "n-type limit: 0.57 eV, counted from the conduction-band bottom into the gap. With the Fermi level there, Mg on Ge (2−) costs nothing. This is in the same growth. The limit depends on how stable solid Ca₃GeN₃ really is, for which only a predicted structure was used.", "In that growth, with the Fermi level at the conduction-band bottom, the formation energies, in the order in which the acceptors would pin it, are −1.14 eV for Mg on Ge (2−), −0.43 eV for Ca on Ge (2−), 2.04 eV for the Ge vacancy (4−), 1.29 eV for the Ca vacancy (2−), 2.17 eV for the Ge vacancy (3−, spin 1/2), 2.32 eV for interstitial N (3−), 1.71 eV for the Mg vacancy (2−), 5.57 eV for N on Ge (6−, spin 1/2), 3.95 eV for N on Ge (4−, spin 1/2), 1.05 eV for the N vacancy (−), 7.94 eV for N on Ge (7−), 6.40 eV for N on Ge (5−), 2.56 eV for interstitial N (2−, spin 1/2), 1.33 eV for interstitial N (−), 4.30 eV for N on Ge (3−), 8.15 eV for N on Mg (5−), 6.65 eV for N on Mg (4−, spin 1/2), 5.11 eV for N on Mg (3−), 3.41 eV for N on Ge (2−, spin 1/2), 5.60 eV for N on Ca (3−), 5.98 eV for Ge on N (3−), 4.03 eV for N on Mg (2−, spin 1/2), 4.03 eV for N on Ca (2−, spin 1/2), 8.67 eV for Ca on N (3−), 2.91 eV for the Mg vacancy (−, spin 1/2), 5.82 eV for Ge on N (2−, spin 1/2), 2.94 eV for the Ca vacancy (−, spin 1/2), 3.32 eV for N on Ge (−), 3.39 eV for N on Mg (−, spin 1), 3.44 eV for Ge on N (−), 3.90 eV for N on Ca (−, spin 1), 6.77 eV for Mg on N (−) and 7.89 eV for Ca on N (−). Where a defect costs more at a greater charge, by these energies it never takes that charge with the Fermi level in the gap. For a lower form of Ca on N (3−) there is only a rough estimate from PBEsol, by which it would pin the Fermi level later. Mg on Ge (2−) has 4 N at 2.04 to 2.11 Å, where Ge had 4 N at 1.84 to 1.93 Å.", "N on Ca (3+), N on Ca (2+), N on Ge (3+), N on Ge (2+), Ge on N (7+) and Ge on N (6+) are left out, since each doesn't hold that charge here, and takes electrons from the valence band or from distant atoms. The N vacancy (3−), the N vacancy (2−), N on Ca (5−), N on Ca (4−), Ca on N (2−), Mg on N (3−) and Mg on N (2−) are left out, since each doesn't hold that charge here, and gives electrons to the conduction band or to distant atoms. Whether a defect holds a charge was tested only in PBEsol or r²SCAN, so a state that is left out might be held with the Fermi level between r²SCAN's band edge and HSE06's. A hole or an electron in a wide orbital that is made of a band's own states is taken to move with that band's edge from r²SCAN to HSE06. The formation energies above include that change, which is 0.59 eV for the Ca vacancy (−, spin 1/2).", "The remaining notes are on the crystal's structure and ground state.", "The crystal lies 47 meV per atom above another structure of this formula, one built by analogy with a form of CaMg₃SiN₄, in space group I4_1/a."]}, "run_times": {"this_property": ["Our DFT code, r²SCAN single point (9 atoms, 81 k-points): 13 s on 4 vCPUs (Intel Xeon).", "Our DFT code, HSE06 single point with band energies (9 atoms, 81 k-points, bands at 2 k-points): 62 s on 16 vCPUs (Intel Xeon).", "Our DFT code, r²SCAN single point with band energies (9 atoms, 192 k-points, bands at 4 k-points): 18 s on 4 vCPUs (Intel Xeon).", "Our DFT code, r²SCAN DFPT Γ-point phonons, permittivity and Born charges with their ground state (9 atoms, 144 k-points, further k-points of its own for the field's response): 4.3 min on 4 vCPUs (Intel Xeon Platinum 8259CL).", "pydefect, finite-size charge corrections, 307 runs: 2 to 3 s each on 4 vCPUs, summing to 11 min.", "Its runs, timed or not, include those on the perfect crystal, and any on an element, but not those behind its hull of competing phases."]}}